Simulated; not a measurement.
{"material": "AuPb₂ on AlN(10-10)", "family": "contacts to nitride semiconductors", "design": {"semiconductor": "AlN", "face": "(10-10)", "contact": "AuPb2"}, "method": "Our DFT code. The contact is strained by up to 7% to fit the semiconductor's face, in up to eight orientations. For each, the learned potential PET-MAD searches where the two crystals end and how their outer atoms lie. Cells are ranked by its interface energy plus its energy for straining 1 nm of the contact. The lowest four, of those within 0.4 J/m² of the lowest, are relaxed in r²SCAN with PAW at 480 eV. Each alternates semiconductor and contact, with no vacuum and two interfaces, which are searched separately. Unless the face is polar, its barrier is the mean of the two. The electrostatic potential in the semiconductor's middle places the bulk's HSE06 band edges against r²SCAN's Fermi level, and the result is the mean over the cells. A cell's k-mesh is shifted to leave out the zone's centre and its other high-symmetry points, so that r²SCAN's narrow gap holds the Fermi level back less. VASP supplied the edges' small steps from the k-mesh to the true extrema, and the valence edge's rise by spin–orbit coupling.", "check_against_measurements": {"summary": "This method failed its comparison with measurements on such contacts. Against published electron barriers of 13 contacts on GaN and AlN, it was 1.16 eV off (root mean square), though studies of n-type and p-type layers differ by more than that among themselves. Within one study, the difference between two contacts was 1.00 eV off, which is worse than the 0.42 eV of predicting none. AlGaN₂, BN, most compounds and interface energies are unchecked. That comparison came before the search was made to favour stoichiometric faces, and a rerun of most of its cases was still worse than predicting none. The calculated gaps of GaN and AlN are 3.15 and 5.61 eV, against a measured 3.43 (Liu et al., MRS Proceedings) and 6.02 (Physical Review B 82, 075208, 2010). So these values are this method's, and aren't known to be a real contact's.", "properties": {}}, "no_result": "1 of its 1 searches gave no sound cell, as atoms overlapped or sank too deep into the semiconductor, no metal was left, or their runs were lost.", "run_times": ["structure search with the learned potential PET-MAD, 2 runs (90 atoms): 497 to 643 s each on 16 vCPUs (AMD EPYC)."]}